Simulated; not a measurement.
{"formula": "GdAl3", "space_group": "R-3m", "property": "relaxed structure and formation energy", "method": {"name": "r²SCAN", "program": "dft", "known_error": "On alloys and other crystals with few anions or none in our tests, it missed measured formation enthalpies by 0.05 eV per atom and volumes by 1.5% on average. Its competing phases and elements may have used one too. Put on one zero, their energies agreed within 0.13 meV per atom in nine of ten, but about one magnetic run in fifty ended in another state."}, "notes": ["A learned potential took the relaxation's first steps, and DFT finished it. No distortion of lower symmetry was looked for, except any that an order of spins or orbitals brings, so the crystal may be unstable against one.", "The hull is built from a list of measured and predicted phases of these elements, in the same method. Most of those were relaxed by a learned potential and then loosely by DFT, which in a few left the potential's cell as it was.", "The states at the Fermi level are averaged over about 0.1 eV.", "A label such as Gd1 counts that element's sites, in the structure's order.", "The formation energy is relative to ferromagnetic hcp Gd and fcc Al.", "r²SCAN can choose the wrong magnetic order in a metal."], "caution": "Some of these results are doubtful; see the notes after them.", "values": {"formation_energy_eV_per_atom": -0.443, "energy_above_hull_meV_per_atom": 11, "cohesive_energy_eV_per_atom": 4.14, "band_gap_eV": 0.0, "states_at_fermi_level_per_eV_per_atom": 0.33, "unenhanced_sommerfeld_coefficient_mJ_per_K2_per_mol_of_atoms": 0.77, "density_g_per_cm3": 5.04, "volume_Å3_per_atom": 19.62, "magnetic_order": "antiferromagnetic", "kind_of_order_is_decided_in_this_method": true, "net_moment_μB_per_formula_unit": 0.0, "dimensions_of_bonding": 3, "is_polar": false, "nearest_neighbours_Å": {"Al–Al": 2.71, "Gd–Al": 3.03}, "neighbours": {"Gd1": "12 Al (6 at 3.08 and 6 at 3.11 Å) [cuboctahedron]", "Gd2": "12 Al (3 at 3.03, 3 at 3.04 and 6 at 3.12 Å) [anticuboctahedron]", "Al1": "8 Al (4 at 2.87 and 4 at 3.11 Å) and 4 Gd (2 at 3.03 and 2 at 3.11 Å) [cuboctahedron]", "Al2": "6 Al (2 at 2.71, 2 at 2.85 and 2 at 2.87 Å) and 4 Gd (1 at 3.04, 1 at 3.08 and 2 at 3.12 Å)"}, "lowest_mixture_of_other_formulas": [{"formula": "GdAl4", "space_group": "Imma", "share_of_atoms": 0.625, "formation_energy_eV_per_atom": -0.353, "structure_is_by_analogy": true}, {"formula": "GdAl2", "space_group": "Fd-3m", "share_of_atoms": 0.375, "formation_energy_eV_per_atom": -0.568, "structure_is_from": "the Materials Project"}], "energy_above_that_mixture_meV_per_atom": -9}, "measured": ["Measured on Al3Gd (hexagonal, P63/mmc): density 4.96 g/cm³.", "Measured on GdAl3 (P63/mmc): density 4.979 g/cm³ (X-ray density)."], "structure": {"cell": {"a": 6.22, "c": 21.08}, "sites": [["Gd", "3a", 0, 0, 0], ["Gd", "6c", 0, 0, 0.2173], ["Al", "9e", 0.5, 0, 0], ["Al", "18h", 0.1451, 0.8549, 0.5566]], "relaxed_in": "r²SCAN", "before_relaxation": {"source": "a calculated one from the Open Quantum Materials Database", "space_group": "R-3m", "cell": {"a": 6.244, "c": 21.182}, "sites": [["Gd", "3a", 0, 0, 0], ["Gd", "6c", 0, 0, 0.2175], ["Al", "9e", 0.5, 0, 0], ["Al", "18h", 0.1456, 0.8544, 0.5566]]}}, "notes_on_the_results": {"notes": ["The crystal lies 11 meV per atom above another structure of this formula, one from the Materials Project in space group P6_3/mmc. That structure has a formation energy of −0.454 eV per atom and 19.9 Å³ per atom, and is listed with 8 atoms in its primitive cell. On its own mesh of k-points, that structure's gap is zero in r²SCAN.", "The relaxed crystal is itself among the listed phases, one built by analogy with a form of TbAl₃."]}, "run_times": {"relaxation_and_ground_state": ["r²SCAN single point, 4 runs (12 atoms, spin-polarised): from 10 s (50 k-points) to 19 s (200 k-points, light settings) on 4 vCPUs, summing to 61 s.", "r²SCAN single point, 9 runs (spin-polarised): from 7 s (24 atoms, 100 k-points, light settings) to 43 s (24 atoms, 200 k-points) on 16 vCPUs (AMD EPYC), summing to 2.1 min.", "r²SCAN relaxation (12 atoms, 196 k-points, spin-polarised, 5 steps): 12 s on 16 vCPUs (AMD EPYC).", "r²SCAN single point with band energies (24 atoms, 200 k-points, bands at 154 k-points, spin-polarised): 89 s on 16 vCPUs (AMD EPYC).", "Together these used 64 vCPU-minutes."]}}